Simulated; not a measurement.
{"formula": "C24H44Cu2O10", "space_group": "P-1", "property": "refractive index and optical absorption", "method": {"name": "r²SCAN+rVV10 by independent particles, moved to HSE06's gap, without excitons, local fields, phonons or spin–orbit coupling", "program": "dft", "known_error": "We have no test on magnets, and in our tests on 54 other crystals with direct gaps over 1.2 eV, it missed the refractive index measured below the gap by 3% on average."}, "notes": ["The onsets share the error of HSE06's gap. In our tests on nine magnetic oxides of copper, HSE06's gap was always wider than the measured one, by 1.4 eV on average.", "The remaining notes are on the crystal's structure and ground state.", "r²SCAN binds monovalent Cu in oxides too weakly against divalent Cu and the metal, by about 0.1 eV for each Cu atom in our test against measurement. So it makes Cu₂O unstable against CuO and Cu, though the real one is stable.", "Without a U, the gap in r²SCAN+rVV10 of a compound with moments on an open d shell can be several times too narrow.", "r²SCAN+rVV10 can choose the wrong magnetic order, or give one to a crystal that really has none."], "caution": "Some of these results are doubtful; see the notes after them.", "values": {"refractive_index_at_long_wavelengths": 1.53, "electronic_permittivity": 2.34, "refractive_index_at_589_nm": 1.54, "refractive_index_at_589_nm_by_polarisation": {"at 38° from b": 1.53, "at 39° from c": 1.55, "at 18° from a": 1.56}, "birefringence_at_long_wavelengths": 0.029, "birefringence_at_589_nm": 0.028, "abbe_number": 51, "onset_of_direct_absorption_at_1_per_μm_eV": 4.18, "onset_above_band_gap_eV": 0.06, "onset_of_direct_absorption_at_10_per_μm_eV": 5.03, "direct_absorption_at_589_nm_per_μm": 0, "efficiency_of_an_ideal_solar_cell_0.5_μm_thick_by_direct_absorption_percent": 0.0}, "structure": {"cell": {"a": 8.854, "b": 9.036, "c": 10.226, "alpha": 87.71, "beta": 68.45, "gamma": 72.55}, "sites": [["Cu", "2i", 0.1215, 0.034, 0.0086], ["H", "2i", 0.0036, 0.4467, 0.5888], ["H", "2i", -0.0293, 0.4938, 0.1299], ["H", "2i", 0.0021, 0.2512, 0.6017], ["H", "2i", 0.0898, 0.9085, 0.5345], ["H", "2i", 0.146, 0.3127, 0.6536], ["H", "2i", 0.1195, 0.3678, 0.1932], ["H", "2i", 0.146, 0.6397, 0.6183], ["H", "2i", 0.1901, 0.4356, 0.0244], ["H", "2i", 0.3119, 0.6608, 0.2525], ["H", "2i", 0.235, 1.0153, 0.5124], ["H", "2i", 0.3139, 0.4642, 0.2643], ["H", "2i", 0.2943, 0.8486, 0.3976], ["H", "2i", 0.2752, 0.0607, 0.2283], ["H", "2i", 0.3237, 0.5571, 0.6669], ["H", "2i", 0.3546, 0.578, 0.4869], ["H", "2i", 0.3939, 0.5357, 0.0975], ["H", "2i", 0.4264, 0.126, 0.8113], ["H", "2i", 0.4427, 0.1481, 0.1572], ["H", "2i", 0.4444, 0.2638, 0.5436], ["H", "2i", 0.4609, 0.2915, 0.3672], ["H", "2i", 0.4968, 0.8985, 0.5766], ["H", "2i", 0.4674, 0.8124, 0.0913], ["C", "2i", 0.0176, 0.3471, 0.6521], ["C", "2i", 0.0821, 0.7505, 0.1156], ["C", "2i", 0.1174, 0.6072, 0.1979], ["C", "2i", 0.0977, 0.4687, 0.1324], ["C", "2i", 0.1878, 0.8681, 0.7555], ["C", "2i", 0.2239, 0.8987, 0.5065], ["C", "2i", 0.2952, 0.5653, 0.2031], ["C", "2i", 0.2787, 0.6323, 0.5938], ["C", "2i", 0.2965, 0.7943, 0.6049], ["C", "2i", 0.3895, 0.0599, 0.1377], ["C", "2i", 0.4776, 0.0985, 0.8946], ["C", "2i", 0.4831, 0.7841, 0.5657], ["O", "2i", 0.0345, 0.8679, 0.8034], ["O", "2i", 0.0452, 0.2235, 0.92], ["O", "2i", 0.1774, 0.8361, 0.094], ["O", "2i", 0.2568, 0.926, 0.8198], ["O", "2i", 0.3359, 0.0997, 0.0213]], "relaxed_in": "r²SCAN+rVV10", "starting_structure": "a measured one from the Crystallography Open Database"}, "ground_state": {"method": "r²SCAN+rVV10", "program": "dft", "energy_above_hull_meV_per_atom": 121, "magnetic_order": "antiferromagnetic"}, "notes_on_the_results": {"notes": ["Every transition is moved up by 2.33 eV, which makes the least direct gap 4.13 eV, as in HSE06. That is also its band gap, to within 0.02 eV.", "The transition across r²SCAN+rVV10's least direct gap, at Γ, is forbidden or nearly so: its Kane energy 2|p|²/m is under 0.01 eV. No transition at that point up to 3.0 eV higher has a mean Kane energy of 1 eV.", "Some polarisation reaches 1 per μm at 4.17 eV, and each has done so by 5.03 eV. But they don't all reach it at once until 6.28 eV.", "Up to 11 eV, the mean ε₂, smoothed by 0.1 eV, has 5 peaks, of which the lowest in energy and the most prominent are 0.60 at 5.1 eV, 0.69 at 5.6 eV, 0.91 at 6.1 eV and 2.0 at 9.2 eV.", "The shift exceeds the gap that it corrects, so the strength of the absorption near the edge is uncertain. Where that absorption is strong, the index is uncertain too, even at long wavelengths. In a magnet one shift for all transitions is crude, and those within an ion's own shell, which colour many such crystals, are missing. Local fields would lower the index and the absorption most for light polarised perpendicular to its chains.", "The remaining notes are on the crystal's structure and ground state.", "The crystal's relaxation moved far from the starting structure.", "Its volume ends 10% smaller and its cell's b ends 6% shorter than in the measured structure from which it began. The calculation leaves out thermal and zero-point expansion."]}, "run_times": {"this_property": ["HSE06 single point with band energies (80 atoms, 12 k-points, bands at 6 k-points, spin-polarised): 90 s on 32 vCPUs (AMD EPYC).", "r²SCAN+rVV10 single point with independent-particle optics (80 atoms, 72 k-points, 36-point k-mesh for the optics, 302 bands, k·p interpolation between the k-points, spin-polarised): 5.7 min on 16 vCPUs (AMD EPYC).", "r²SCAN+rVV10 single point with independent-particle optics (80 atoms, 72 k-points, 1 k-point for the optics, 101 empty bands, spin-polarised): 6.5 min on 16 vCPUs (AMD EPYC).", "Together these used 4.0 vCPU-hours."]}}